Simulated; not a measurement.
{"formula": "BaCaAs2", "space_group": "P-6m2", "property": "relaxed structure and formation energy", "method": {"name": "r²SCAN+rVV10", "program": "dft", "known_error": "On compounds with a large volume per atom in our tests, it missed measured formation enthalpies by 0.06 eV per atom and volumes by 1.7% on average. Its competing phases and elements may have used any of our builds. Put on one zero, their energies agreed within 0.13 meV per atom in nine of ten, but about one magnetic run in fifty ended in another state."}, "notes": ["A learned potential took the relaxation's first steps, and DFT finished it. No distortion of lower symmetry was looked for, except any that an order of spins or orbitals brings, so the crystal may be unstable against one.", "The hull is built from a list of measured and predicted phases of these elements, in the same method. Most of those were relaxed by a learned potential and then loosely by DFT, which in a few left the potential's cell as it was.", "The formation energy is relative to bcc Ba, fcc Ca and grey As.", "Our list of phases has no other structure of this formula, so none was compared."], "caution": "Some of these results are doubtful; see the notes after them.", "structure": {"cell": {"a": 4.751, "c": 6.362}, "sites": [["Ba", "1a", 0, 0, 0], ["Ca", "1d", "1/3", "2/3", 0.5], ["As", "2i", "2/3", "1/3", 0.3019]], "relaxed_in": "r²SCAN+rVV10", "before_relaxation": {"source": "a calculated one from the Open Quantum Materials Database", "space_group": "P-6m2", "cell": {"a": 4.793, "c": 6.409}, "sites": [["Ba", "1a", 0, 0, 0], ["Ca", "1d", "1/3", "2/3", 0.5], ["As", "2i", "2/3", "1/3", 0.3009]]}}, "values": {"formation_energy_eV_per_atom": -1.298, "energy_above_hull_meV_per_atom": 2, "cohesive_energy_eV_per_atom": 3.94, "band_gap_eV": 0.19, "gap_is_direct": false, "least_direct_gap_eV": 0.74, "density_g_per_cm3": 4.37, "volume_Å3_per_atom": 31.09, "magnetic_order": "none", "dimensions_of_bonding": 3, "is_polar": false, "nearest_neighbours_Å": {"As–As": 2.52, "Ca–As": 3.02, "Ba–As": 3.35}, "neighbours": {"Ba": "6 As at 3.35 Å [distorted BaAs₆ trigonal prism]", "Ca": "6 As at 3.02 Å", "As": "1 As at 2.52 Å, 3 Ca at 3.02 Å and 3 Ba at 3.35 Å"}, "lowest_mixture_of_other_formulas": [{"formula": "Ca5As4", "space_group": "Cmce", "share_of_atoms": 0.45, "formation_energy_eV_per_atom": -1.366, "structure_is_by_analogy": true}, {"formula": "Ba3As4", "space_group": "Fdd2", "share_of_atoms": 0.438, "formation_energy_eV_per_atom": -1.213, "structure_is_by_analogy": true}, {"formula": "Ba5As4", "space_group": "Cmce", "share_of_atoms": 0.113, "formation_energy_eV_per_atom": -1.375, "structure_is_by_analogy": true}], "energy_above_that_mixture_meV_per_atom": 2}, "notes_on_the_results": {"notes": ["With a gap as narrow as this crystal's, r²SCAN+rVV10 can put the wrong valley lowest, as it does in Ge.", "Through its 6 As, Ba shares edges with 6 Ba and 6 Ca, and corners with 6 Ca. Through its 6 As, Ca shares edges with 6 Ba and 6 Ca, and corners with 6 Ba.", "The relaxed crystal is itself among the listed phases, one from OQMD.", "No moments survive from a start with parallel spins.", "The band gap is indirect, from Γ to A. The least direct gap lies at A.", "In r²SCAN+rVV10, a gap as narrow as this crystal's is often half the real one, or less."]}, "run_times": {"relaxation_and_ground_state": ["The learned potential PET-MAD, first guess at the structure, which DFT may not use (4 atoms): 10 s on 4 vCPUs (AMD EPYC).", "r²SCAN+rVV10 single point, 2 runs (4 atoms): 9 s (384 k-points) and 13 s (100 k-points, spin-polarised) on 4 vCPUs (AMD EPYC).", "r²SCAN+rVV10 relaxation (4 atoms, 180 k-points, 4 steps): 11 s on 4 vCPUs (AMD EPYC).", "r²SCAN+rVV10 single point with band energies, 2 runs (4 atoms, 245 k-points): 9 s (bands at 12 k-points) and 14 s (bands at 104 k-points) on 4 vCPUs (AMD EPYC).", "Together these used 4.4 vCPU-minutes."]}}